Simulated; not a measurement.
{"property": "capture of carriers at a defect's level", "host": "α-Al₂O₃", "formula": "Al2O3", "space_group": "R-3c", "defect": "C on a site of Al next to La on a site of Al", "symbol": "C_Al–La_Al", "level": "(+2/+1)", "series": ["Capture at the levels of C_Al–La_Al in α-Al₂O₃", "Capture at the (+2/+1) level of C_Al in α-Al₂O₃, alone and with a neighbouring defect", "Capture at the (+2/+1) level of La_Al in α-Al₂O₃, alone and with a neighbouring defect"], "method": "Every value is calculated by DFT, and not measured, in our plane-wave PAW DFT code. Each is under its method's name: the screened hybrid HSE06; DD-r²SCAN, which is r²SCAN with a share of 1/ε∞ = 0.322 of unscreened exact exchange; the middle-range hybrid HISS; or plain r²SCAN, whose gap is too narrow. The cell has 190 sites, on r²SCAN's lattice, with one mean-value k-point and smooth cutoffs centred on 510 eV (HSE06 and HISS) and 540 eV (DD-r²SCAN and r²SCAN). Each charge's start came from a search of many sites, shapes and spins in r²SCAN and HSE06, on an earlier build. HSE06 relaxed those starts. To find two states that a downhill path joins, one charge's structure is then given the other charge and relaxed. Each method relaxed both states at those spins, and followed each along the line through the minima, with closed shells kept unpolarised. Lower electronic states were searched for at both minima's structures, and not at the other points. The points take a looser SCF tolerance than the default, which moved a test's energy by under 0.2 meV. Where the carrier leaves its orbital on the defect, the difference of the two curves is extended as a straight line. Levels have Kumagai and Oba's correction (Phys. Rev. B 89, 195205), and count from that method's own band edges. The ions beyond the cell are added, as a second vibration that a point charge displaces, to the relaxation energies, Huang–Rhys factors, light, barriers and cross-sections. Cross-sections follow Alkauskas, Yan and Van de Walle (Phys. Rev. B 90, 075202), on each method's anharmonic curves. All take HSE06's electron–phonon coupling with the bands within 26 meV of the edge, uncorrected for the cell's charge, and a point charge's Sommerfeld factor at HSE06's harmonic mean mass. That analysis is by our own code. There is no spin–orbit coupling, dispersion term, vibrational entropy or narrowing of the gap by vibrations.", "lab_check": {"result": "This kind missed most of the marks that were set before it was compared with measurements. Only its levels passed. The figures are HSE06's, mostly for Si, Ge and GaN, and no gate oxide or silicon nitride was checked.", "levels": "Passed in HSE06 and DD-r²SCAN, and missed in the other two. 55 of 57 were found, and missed by 0.13 eV on average (10% of the gap), and by up to 0.67. DD-r²SCAN's missed by 0.13, HISS's by 0.18 and r²SCAN's by 0.28. Differences within a host missed by 0.14 eV, which is 90% of their mean size, though those over 0.2 eV had the right sign in 93% of pairs. The only three in oxides (Ga₂O₃ and ZnO) were all about 0.4 eV too shallow (34 to 71% of their depth). HSE06's gaps of GaN and AlN are 8% too narrow, and the other hybrids' 5 to 16% too wide. Oxides' gaps may be further off.", "relaxation_energies": "Missed. 20 were too large by 0.17 eV on average (53% of the measured mean), as an offset and not a factor, and the other hybrids' were larger still. In GaN about 0.07 eV of that comes from how the measured ones are defined. Changes within a host were good to 28%, and those over 0.1 eV had the right sign in 96% of pairs. Ten phonon energies were 37% too low, largely as they leave out the ions beyond the cell.", "light": "Missed. All 16 energies were too low, by 0.45 eV on average (17%; DD-r²SCAN's missed by 12% and HISS's by 11%) and by up to 1.3 in ZnO, though changes over 0.2 eV within a host all had the right sign. Ten widths in GaN were within 11% on average, but their order was unreliable.", "cross_sections": "Missed badly. 30 of 44 got a value. The 16 that release under three times their relaxation energy were off by a median factor of 10, and by up to 10⁵. The other 14 were off by a median factor of about 6,000, and by up to 10¹⁰ or more, nearly all too low, as were all 7 at attractive centres.", "barriers": "Missed. The cross-sections' own had a value for only 11, which missed by 0.02 eV on average, or as much as their size. Of the 16 classical barriers on the curves, 8 were under 0.1 eV, and the rest were 0.12 to 2.3 eV. So a high barrier or a small cross-section here doesn't show that the real capture is slow."}, "known_error": "A random sample, of 69 levels of 25 defects, was repeated in HSE06 in a cell about twice as large, at one k-point. In gaps over 2 eV the levels moved by 0.3% of the gap on average, the relaxation energies by 1.5% of their mean and the barriers by 5% of theirs. In narrower gaps those were 1.3%, 7% and 27%, the last mostly in a few cases. Cross-sections typically moved under twofold, but at worst by over 10⁵ (in Ge). By the later, fuller set of those repeats, about one in nine distances between the minima, and one in seven Huang–Rhys factors, moved by 10% or more. Searching 26 crossings in all coordinates changed their barriers by about 20% of their mean, and lowered 5 by over 0.1 eV. In a small cell, VASP's HSE06 repeated 172 sums of the two relaxation energies to 0.3% of their mean in the wider gaps, and to 0.5% in the narrower. In one more it ended in another electronic state, and was 55% higher. A barrier that rests on an extended curve is rough. Searching 61 defects again, with three times the random moves, found a lower state at 7 of their 183 stable charges (4%).", "definitions": "Q is the mass-weighted distance along the straight line from the higher charge's minimum (x = 0) to the lower's (x = 1). A charge's relaxation energy is its energy at the other's structure above its own minimum. Its phonon energy is from the cell's curvature along Q about that minimum, and its Huang–Rhys factor counts the phonons in its relaxation. A barrier on the curves is the least classical energy at which the two states meet, with the carrier at its band's edge. Tunnelling or a crossing off the line can make a real activation energy far lower, and a repulsive centre's field adds to it. Marcus's is (released − λ)²/4λ, for the mean relaxation energy λ, where the two are within twofold. A capture is inverted if it releases more than the final charge's relaxation energy. Light's energies are vertical ones, between the level and that band's edge. They're given where they lie in the gap and both charges keep the carrier on the defect, and don't show that it glows. A width is at half height, for a Gaussian. It takes one vibration along the line for all those in the cell, and so is narrower than they would give wherever soft and stiff ones both take part. A cross-section is for direct capture by many phonons alone, into one final structure, and is the coefficient over √(3kT/m), with the density-of-states mass. It leaves out capture through excited or hydrogen-like states, other vibrations, Auger capture and light, so a real one can be far larger. The carrier is taken to be in its band, though many oxides trap holes by themselves. A host's atom between the sites, with an empty site beside it, has sometimes just swung aside by about 1 Å, with its bonds whole. A small v is a vacancy.", "band_gap_eV": {"HSE06": 8.11, "DD-r²SCAN": 10.15, "HISS": 9.45, "r²SCAN": 7.15}, "level_above_valence_band_eV": {"HSE06": 1.13, "DD-r²SCAN": 2.06, "HISS": 1.54, "r²SCAN": 0.54}, "distance_between_the_minima_u½Å": {"HSE06": 1.78, "DD-r²SCAN": 1.78, "HISS": 1.82, "r²SCAN": 1.41}, "longest_move_of_an_atom_Å": {"HSE06": 0.19, "DD-r²SCAN": 0.19, "HISS": 0.19, "r²SCAN": 0.14}, "part_of_each_relaxation_energy_from_ions_beyond_the_cell_eV": 0.39, "states": [{"charge": 2, "net_spin_μB": 1, "structure_in_HSE06": "One C lies 0.95 Å from a 6-fold site of Al, with 3 O at 1.28 to 1.29 Å. One La lies 0.53 Å from a 6-fold site of Al, with 11 O at 2.14 to 3.05 Å. Those two atoms are 3.22 Å apart.", "relaxation_energy_eV": {"HSE06": 1.09, "DD-r²SCAN": 1.3, "HISS": 1.3, "r²SCAN": 0.8}, "phonon_energy_meV": {"HSE06": 49, "DD-r²SCAN": 53, "HISS": 53, "r²SCAN": 44}, "Huang_Rhys_factor": {"HSE06": 18.0, "DD-r²SCAN": 21.0, "HISS": 21.0, "r²SCAN": 13.0}}, {"charge": 1, "net_spin_μB": 0, "structure_in_HSE06": "One C lies 0.93 Å from a 6-fold site of Al, with 3 O at 1.28 to 1.29 Å. One La lies 0.53 Å from a 6-fold site of Al, with 10 O at 2.07 to 3.04 Å. Those two atoms are 3.26 Å apart.", "relaxation_energy_eV": {"HSE06": 1.63, "DD-r²SCAN": 1.79, "HISS": 1.83, "r²SCAN": 1.12}, "phonon_energy_meV": {"HSE06": 57, "DD-r²SCAN": 60, "HISS": 59, "r²SCAN": 55}, "Huang_Rhys_factor": {"HSE06": 26.0, "DD-r²SCAN": 27.0, "HISS": 28.0, "r²SCAN": 17.0}}], "electron_capture": {"reaction": "C_Al–La_Al(+2) + e⁻ → C_Al–La_Al(+1)", "centre": "attractive", "energy_released_eV": {"HSE06": 6.99, "DD-r²SCAN": 8.09, "HISS": 7.9, "r²SCAN": 6.61}, "barrier_rests_on_an_extended_curve_in": "HSE06", "barrier_on_the_curves_eV": {"HSE06": "over 2.5", "DD-r²SCAN": "over 2.5", "HISS": "over 2.5", "r²SCAN": "over 2.5"}, "Marcus's_barrier_eV": {"HSE06": "over 2.5", "DD-r²SCAN": "over 2.5", "HISS": "over 2.5", "r²SCAN": "over 2.5"}, "emitted_light_eV": {"HSE06": 5.36, "DD-r²SCAN": 6.3, "HISS": 6.07, "r²SCAN": 5.49}, "its_width_at_0_K_eV": {"HSE06": 0.85, "DD-r²SCAN": 0.89, "HISS": 0.9, "r²SCAN": 0.72}, "absorbed_light_that_frees_the_carrier_eV": {"HSE06": 8.08, "DD-r²SCAN": 9.39, "HISS": 9.2}, "doubts_on_the_cross_section": "In HSE06 the capture releases over three times its relaxation energy, where one vibration gives far too little, and other routes usually take over. An attractive centre often captures much faster through its hydrogen-like states.", "direct_multiphonon_cross_section_at_300_K_cm²": {"HSE06": "under 1e-24", "DD-r²SCAN": "under 1e-24", "HISS": "under 1e-24", "r²SCAN": "under 1e-24"}, "in_HSE06": {"coupling_eV_per_u½Å": 0.0086, "coupling_taken_at": "C_Al–La_Al(+1)", "Sommerfeld_factor_at_300_K": 20.0}}, "hole_capture": {"reaction": "C_Al–La_Al(+1) + h⁺ → C_Al–La_Al(+2)", "centre": "repulsive", "energy_released_eV": {"HSE06": 1.13, "DD-r²SCAN": 2.06, "HISS": 1.54, "r²SCAN": 0.54}, "barrier_on_the_curves_eV": {"HSE06": 0.0, "HISS": 0.02, "r²SCAN": 0.03}, "Marcus's_barrier_eV": {"HSE06": 0.01, "DD-r²SCAN": 0.04, "HISS": 0.0, "r²SCAN": 0.05}, "emitted_light_eV": {"DD-r²SCAN": 0.76, "HISS": 0.25}, "absorbed_light_that_frees_the_carrier_eV": {"HSE06": 2.76, "DD-r²SCAN": 3.85, "HISS": 3.37, "r²SCAN": 1.67}, "direct_multiphonon_cross_section_at_300_K_cm²": {"HSE06": 1.6e-17, "DD-r²SCAN": 6.8e-19, "HISS": 1.1e-17, "r²SCAN": 5.7e-18}, "its_range_among_the_hybrids_in_decades": 1.4, "in_HSE06": {"coupling_eV_per_u½Å": 0.036, "coupling_taken_at": "C_Al–La_Al(+2)", "Sommerfeld_factor_at_300_K": 0.0013, "coefficient_at_300_K_cm³_per_s": 1.3e-10, "cross_section_cm²": {"150 K": 2.2e-18, "450 K": 3.8e-17}, "its_activation_energy_near_300_K_eV": 0.06}}, "agreement_between_methods": {"the_level_lies": {"in the gap's lower half": "HSE06, DD-r²SCAN, HISS and r²SCAN"}, "the_lower_barrier_on_the_curves_is": {"the hole's": "HSE06, DD-r²SCAN, HISS and r²SCAN"}, "the_electron's_capture_is": {"inverted": "HSE06, DD-r²SCAN, HISS and r²SCAN"}, "the_hole's_capture_is": {"inverted": "HSE06, DD-r²SCAN and HISS", "not inverted": "r²SCAN"}, "range_of_λ_among_the_hybrids_as_percent_of_its_mean": 14}, "atoms_in_HSE06": {"orbital_that_takes_the_carrier": "By Löwdin's projections at x = 0.5 and one k-point, which can make like atoms differ, it has 45% on O4 (mostly p), 24% on O9 (mostly p) and 10% on La1 (mostly p), and 3% on the half of the atoms that is furthest from the defect.", "bonds_and_near_distances_that_change_most_Å_from_+2_to_+1": ["O4–O9 2.07 → 2.36", "O8–Al2 1.890 → 2.034", "O9–Al2 1.979 → 1.865", "Al4–O9 1.845 → 1.738", "O4–Al1 1.836 → 1.734", "Al3–O10 1.946 → 2.035", "O4–La1 2.137 → 2.065"], "columns": "atom | place at x = 0, in Å from the defect's middle | move to x = 1, in Å | moments at x = 0 and 1, in μB | Bader charges likewise", "nearest_atoms": ["C1 | 0.01 -1.29 0.96 | 0.01 0.01 -0.01 | 0.00 0.00 | 2.40 2.40", "La1 | -0.01 1.29 -0.96 | 0.01 0.05 -0.02 | 0.06 0.00 | 2.16 2.12", "O1 | 0.64 -0.19 1.00 | 0.01 0.01 0.00 | 0.00 0.00 | -1.39 -1.39", "O2 | 0.67 -2.40 0.91 | 0.01 0.00 0.01 | 0.00 0.00 | -1.42 -1.42", "O3 | -1.28 -1.29 1.00 | 0.01 0.00 -0.02 | 0.00 0.00 | -1.41 -1.42", "O4 | -0.99 -0.56 -1.37 | -0.03 0.16 -0.02 | 0.47 0.00 | -1.18 -1.56", "O5 | 2.08 1.60 -1.33 | 0.04 -0.01 0.00 | 0.01 0.00 | -1.62 -1.64", "O6 | -1.05 3.17 -1.31 | -0.03 0.04 -0.01 | 0.00 0.00 | -1.63 -1.64", "O7 | 0.82 2.71 0.94 | 0.01 0.02 0.03 | 0.01 0.00 | -1.66 -1.68", "O8 | 0.92 0.16 -3.40 | 0.01 -0.01 0.01 | 0.00 0.00 | -1.71 -1.71", "O9 | -0.83 -2.62 -1.44 | 0.08 -0.12 0.01 | 0.34 0.00 | -1.40 -1.70", "Al1 | -2.49 0.03 -2.25 | 0.02 0.02 0.02 | 0.01 0.00 | 2.58 2.58", "Al2 | 0.07 -1.35 -2.66 | -0.09 -0.05 0.15 | 0.01 0.00 | 2.59 2.59", "Al3 | -2.38 -2.71 -0.55 | 0.09 0.01 -0.05 | 0.01 0.00 | 2.59 2.59", "O10 | -3.71 -2.58 0.86 | 0.01 -0.01 0.00 | 0.00 0.00 | -1.72 -1.72", "Al4 | 0.03 -4.06 -2.21 | 0.00 -0.04 0.02 | 0.02 0.00 | 2.59 2.59"]}, "curves_in_HSE06": {"columns": "x | Q in u½Å | the cell's energy in eV above its own minimum, of C_Al–La_Al(+2) | of C_Al–La_Al(+1). Brackets mark a point that the curve leaves out, as one charge's electrons are changing their state there or before it, and a dash one that wasn't obtained.", "points": ["-1.51 | -2.68 | 2.623 | (8.243)", "-1.14 | -2.03 | 1.421 | 5.993", "-0.78 | -1.38 | 0.622 | 4.050", "-0.41 | -0.73 | 0.164 | 2.507", "0.00 | 0.00 | 0.000 | 1.237", "0.25 | 0.44 | 0.053 | 0.690", "0.50 | 0.89 | 0.200 | 0.305", "0.75 | 1.33 | 0.420 | 0.076", "1.00 | 1.78 | 0.694 | 0.000", "1.34 | 2.38 | 1.145 | 0.139", "1.71 | 3.03 | (1.778) | 0.600", "2.08 | 3.69 | (2.650) | 1.402", "2.47 | 4.38 | – | 2.603"]}, "host_crystal": {"primitive_cell_Å": ["-4.7596 0.0000 0.0000", "2.3798 -4.1219 0.0000", "-2.3798 1.3740 4.3321"], "supercell_matrix": [[-2, -3, -1], [0, 2, -1], [3, 0, -1]], "nearest_image_Å": 12.7, "means_over_directions_in_r²SCAN": {"optical_permittivity": 3.1, "static_permittivity": 10.1, "mean_longitudinal_optical_phonon_meV": 108}, "masses_of_one_band_and_valley_in_HSE06": {"electron": {"density_of_states": 0.38, "harmonic_mean": 0.38}, "hole": {"density_of_states": 2.1, "harmonic_mean": 0.9}}}, "run_times": ["HSE06 relaxation and search for lower electronic states in our DFT code, 3 runs (190 atoms): 18 to 25 s each on one H100.", "HSE06 in our DFT code: both charges' relaxations, the points of both curves, and the searches for lower electronic states (190 atoms): 155 s on one H100.", "HSE06 relaxation of the perfect supercell, and band edges in the primitive cell, in our DFT code (190 atoms): 22 s on one H200.", "HSE06 electron–phonon couplings with the band edges in our DFT code (190 atoms): 125 s on one H100.", "DD-r²SCAN in our DFT code: both charges' relaxations, the points of both curves, and the searches for lower electronic states (190 atoms): 206 s on one H100.", "DD-r²SCAN relaxation of the perfect supercell, and band edges in the primitive cell, in our DFT code (190 atoms): 14 s on one H200.", "HISS in our DFT code: both charges' relaxations, the points of both curves, and the searches for lower electronic states (190 atoms): 209 s on one H100.", "HISS relaxation of the perfect supercell, and band edges in the primitive cell, in our DFT code (190 atoms): 28 s on one H200.", "r²SCAN in our DFT code: both charges' relaxations, the points of both curves, and the searches for lower electronic states (190 atoms): 685 s on 32 vCPUs (AMD EPYC 9755).", "r²SCAN relaxation of the perfect supercell, and band edges in the primitive cell, in our DFT code (190 atoms): 12 s on 32 vCPUs (AMD EPYC)."]}